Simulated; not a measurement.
{"material": "amorphous SiO₂/largely crystalline HfO₂ with an oxide layer of 50% Ca and 50% Ta", "family": "dipole layers between amorphous silica and largely crystalline hafnia", "design": {"dopant": "Ta", "codopant": "Ca", "share": 50}, "added_cations_1e14_per_cm2": {"Ca": 3.63, "Ta": 3.63}, "method": "Learned potentials made this structure. NEP89 quenched the two films, and PET-MAD relaxed them, and then, with every mass set to 25 u, melted the middle of the stack at 5000 K, held it at 3200 K for 4.5 ps, cooled it to 1400 K in 9 ps and then to 100 K, and relaxed it. r²SCAN at 500 eV (PAW, Γ point, dipole correction) then relaxed it for up to 12 steps, towards 0.12 eV/Å. Atoms tagged 0 stayed where the potentials put them, and those tagged 2 moved as one body. The undoped stacks' and crystalline oxides' values were calculated beforehand in the DFT code, with the same PAW files. A threshold shift is the vacuum step of a blank, which is the same stack with a layer of HfO₂, less this stack's.", "check_against_measurements": "This method missed its check: for six elements, differences between mean shifts were 0.32 V off, where 0.25 was allowed and predicting no change gives 0.44. That supports a large change's direction, and not its size. The other quantities are unchecked. No measured shift was compared for Ca.", "limits": "There is no silicon channel, gate metal or fixed charge, and the layer was put at the interface by hand. The potentials have no explicit long-range electrostatics. PET-MAD's energies favour large dipoles more than r²SCAN's do, so it probably exaggerates differences between layers. The slab's free faces can set its gap. The melt's height is fixed by an assumed volume for each oxide, which the added thickness mostly repeats.", "note": "This is one small glass. Its step scatters from glass to glass by 0.6 to 1.2 V, depending on the layer, so only the mean of many is a prediction. A state's shares are as the DFT code divides it among the atoms, and another division would give other shares.", "zero_of_the_shifts": "The blank only adds HfO₂ to HfO₂, which should shift nothing, yet its vacuum step lies 0.26 ± 0.05 V from that of the stack with no layer, for an unknown cause. So the zero of these shifts is unsure by about that much, and those from the blank were mostly more negative than the measured ones.", "threshold_shift_of_all_cells_V": {"mean": -0.554, "standard_error": 0.076, "cells": 128, "mean_from_the_stack_with_no_layer": -0.289}, "r2SCAN": {"vacuum_step_hafnia_less_silica_eV": -1.032, "slab_gap_eV": 4.094, "highest_filled_state_shares": {"O": 0.95, "Si": 0.04, "Hf": 0.0, "Ca": 0.01, "Ta": 0.0}, "lowest_empty_state_shares": {"O": 0.47, "Si": 0.01, "Hf": 0.32, "Ca": 0.01, "Ta": 0.19}, "threshold_shift_V": -0.793, "largest_force_left_eV_per_angstrom": 0.038, "dopants": {"Ca": {"effective_coordination_number": 4.82, "oxygen_bond_angstrom": 2.363, "share_of_its_oxygens_on_Si": 0.46, "share_of_its_oxygens_on_Hf": 0.38}, "Ta": {"effective_coordination_number": 4.74, "oxygen_bond_angstrom": 1.927, "share_of_its_oxygens_on_Si": 0.18, "share_of_its_oxygens_on_Hf": 0.59}}, "Si_O_Si_bridges": 44, "oxygens_on_one_Si": 8, "O_O_bonds": 0}, "structure_from_the_learned_potentials": {"cell_angstrom": [10.5, 10.5, 29.0], "elements": "O Si O O O O O O Si Si O O O Si O O O Si O O Si O O O Si Si O Si Si Si Si O O O O O O Si Si O Si O Si O O O O O Si Si O O O Si O O O Si O O Si O Si O O Si Si O O O O O Hf O O O Hf O O O O O O O O O Hf O Hf O O O O O O O Hf O O O O O Hf O Hf O O O Hf O Hf Hf Hf O O O Hf O Hf Hf O O O Hf Hf O Hf O Hf O O Hf O O O Hf O Hf Hf Hf O Hf O O O O Ca O O Ta O Ca Ta O O Ta Ta O Ca O O O O O Ca O", "tags": "1100001100011111010100011011000110001000100101011100010010010101011010002121112222112222121221221112211112122222121211112112212221221111121221111111111111111111111111", "positions_angstrom": [[0.335, 4.197, 11.94], [0.864, 1.151, 9.297], [7.84, 9.416, 5.638], [8.157, 5.403, 7.427], [1.144, 0.239, 5.884], [3.814, 4.537, 5.625], [6.045, 8.905, 10.566], [6.422, 0.838, 9.787], [5.002, 1.686, 6.16], [2.759, 5.348, 6.588], [5.724, 2.92, 5.414], [1.162, 0.129, 14.692], [3.977, 9.82, 9.367], [2.858, 9.541, 10.567], [9.093, 0.214, 14.007], [5.489, 4.386, 12.212], [7.448, 3.324, 8.936], [9.622, 5.137, 11.437], [1.737, 1.59, 8.007], [1.92, 8.182, 10.798], [8.158, 5.497, 5.8], [0.932, 2.723, 5.686], [3.029, 6.828, 6.006], [9.271, 4.953, 9.834], [0.359, 8.098, 11.343], [9.995, 9.21, 8.69], [9.843, 8.661, 10.181], [1.575, 3.191, 11.537], [6.322, 9.556, 6.204], [4.019, 7.942, 6.622], [8.679, 4.283, 8.477], [5.001, 5.58, 10.038], [0.213, 9.115, 12.59], [1.177, 5.092, 6.486], [6.14, 9.698, 7.822], [0.122, 8.522, 5.642], [5.131, 2.374, 15.174], [4.744, 5.787, 8.484], [5.435, 4.437, 5.869], [9.903, 0.354, 8.74], [6.954, 4.012, 12.937], [5.652, 0.36, 5.544], [0.051, 3.935, 6.264], [8.223, 4.857, 12.264], [9.838, 3.474, 7.659], [5.053, 2.987, 10.037], [8.956, 8.503, 7.678], [1.701, 0.124, 10.245], [10.433, 9.809, 14.05], [6.146, 2.323, 9.079], [4.578, 7.365, 8.058], [5.369, 8.294, 5.79], [9.338, 4.465, 5.31], [5.356, 8.961, 12.111], [8.583, 6.984, 5.399], [2.973, 9.179, 6.531], [2.05, 2.204, 12.663], [1.333, 9.26, 6.488], [5.412, 1.902, 7.705], [0.751, 2.449, 10.246], [9.041, 8.372, 6.056], [3.824, 9.638, 11.897], [1.845, 1.586, 6.387], [10.245, 6.641, 11.671], [5.596, 4.886, 7.431], [4.53, 4.251, 10.906], [5.623, 9.904, 9.35], [3.397, 1.702, 5.977], [6.309, 9.957, 12.925], [3.217, 5.222, 8.17], [0.969, 8.95, 8.045], [6.674, 5.241, 5.17], [6.503, 7.796, 23.404], [1.367, 2.514, 19.737], [10.459, 6.058, 23.777], [1.397, 9.597, 19.97], [7.955, 9.6, 18.462], [9.293, 2.341, 20.204], [2.401, 9.554, 23.824], [5.206, 9.545, 23.773], [2.719, 4.298, 22.0], [10.5, 4.309, 21.814], [4.076, 0.686, 18.236], [6.596, 2.632, 20.03], [2.401, 6.048, 23.818], [7.975, 0.799, 22.013], [6.501, 0.797, 23.4], [7.647, 9.55, 23.83], [0.637, 4.455, 19.655], [0.006, 0.8, 21.817], [7.044, 9.404, 16.649], [10.451, 2.561, 23.768], [2.725, 0.799, 22.009], [1.308, 6.03, 15.936], [5.256, 7.79, 21.815], [7.978, 7.803, 22.019], [2.764, 9.602, 18.475], [4.772, 3.276, 17.778], [6.95, 0.91, 18.329], [5.249, 4.295, 21.807], [2.395, 2.553, 23.819], [3.398, 5.082, 14.186], [5.482, 0.853, 19.703], [9.317, 9.606, 20.142], [2.832, 2.392, 18.244], [0.008, 7.815, 21.824], [2.315, 2.745, 16.165], [7.972, 4.305, 22.007], [3.839, 6.048, 22.29], [7.642, 2.55, 23.819], [9.09, 6.053, 22.303], [1.252, 4.302, 23.397], [2.78, 4.73, 16.105], [5.254, 0.792, 21.812], [1.439, 8.188, 17.726], [5.204, 6.041, 23.769], [5.339, 7.874, 19.693], [6.537, 9.579, 19.921], [0.29, 7.877, 19.746], [8.397, 6.01, 18.314], [5.2, 2.548, 23.766], [2.224, 4.38, 18.189], [9.497, 8.002, 18.107], [1.257, 7.803, 23.407], [1.252, 0.802, 23.402], [6.994, 7.442, 18.665], [3.841, 9.549, 22.296], [7.647, 6.046, 23.828], [9.085, 2.554, 22.294], [4.567, 6.019, 20.043], [10.457, 9.561, 23.788], [3.836, 2.549, 22.289], [4.018, 2.571, 20.122], [3.841, 7.544, 15.21], [4.008, 9.468, 20.166], [8.089, 2.619, 18.581], [6.955, 4.577, 18.407], [6.497, 4.298, 23.395], [0.161, 0.817, 19.669], [9.094, 9.554, 22.308], [2.726, 7.801, 22.012], [5.3, 4.147, 19.615], [1.401, 6.274, 19.856], [9.324, 6.171, 20.113], [6.318, 7.262, 15.216], [5.13, 7.449, 12.698], [6.869, 0.687, 14.914], [1.559, 0.716, 17.947], [9.626, 4.191, 18.351], [0.136, 7.363, 16.46], [9.401, 0.848, 18.031], [0.269, 1.496, 16.163], [4.861, 6.309, 14.272], [10.229, 8.512, 15.079], [4.775, 5.272, 16.258], [5.938, 3.647, 16.132], [5.336, 8.6, 16.138], [4.765, 10.1, 15.284], [3.17, 1.174, 14.238], [6.514, 4.674, 14.421], [4.41, 8.36, 17.872], [7.258, 2.446, 12.967], [9.181, 6.174, 16.488], [7.596, 2.786, 16.494], [7.954, 0.591, 11.954], [2.926, 4.095, 11.067]]}, "structure_after_r2SCAN": {"cell_angstrom": [10.5, 10.5, 29.0], "elements": "O Si O O O O O O Si Si O O O Si O O O Si O O Si O O O Si Si O Si Si Si Si O O O O O O Si Si O Si O Si O O O O O Si Si O O O Si O O O Si O O Si O Si O O Si Si O O O O O Hf O O O Hf O O O O O O O O O Hf O Hf O O O O O O O Hf O O O O O Hf O Hf O O O Hf O Hf Hf Hf O O O Hf O Hf Hf O O O Hf Hf O Hf O Hf O O Hf O O O Hf O Hf Hf Hf O Hf O O O O Ca O O Ta O Ca Ta O O Ta Ta O Ca O O O O O Ca O", "tags": "1100001100011111010100011011000110001000100101011100010010010101011010002121112222112222121221221112211112122222121211112112212221221111121221111111111111111111111111", "positions_angstrom": [[0.311, 4.203, 11.925], [0.853, 1.154, 9.287], [7.84, 9.416, 5.638], [8.157, 5.403, 7.427], [1.144, 0.239, 5.884], [3.814, 4.537, 5.625], [6.053, 8.888, 10.469], [6.436, 0.843, 9.77], [5.002, 1.686, 6.16], [2.759, 5.348, 6.588], [5.724, 2.92, 5.414], [1.148, 0.008, 14.641], [3.967, 9.868, 9.323], [2.867, 9.558, 10.532], [9.14, 0.339, 13.94], [5.469, 4.406, 12.159], [7.448, 3.324, 8.936], [9.627, 5.168, 11.407], [1.737, 1.59, 8.007], [1.932, 8.194, 10.752], [8.158, 5.497, 5.8], [0.932, 2.723, 5.686], [3.029, 6.828, 6.006], [9.29, 4.976, 9.807], [0.372, 8.102, 11.29], [9.995, 9.21, 8.69], [9.824, 8.606, 10.142], [1.524, 3.182, 11.494], [6.322, 9.556, 6.204], [4.019, 7.942, 6.622], [8.679, 4.283, 8.477], [4.976, 5.565, 10.03], [0.176, 9.22, 12.435], [1.177, 5.092, 6.486], [6.14, 9.698, 7.822], [0.122, 8.522, 5.642], [5.042, 2.36, 14.905], [4.744, 5.787, 8.484], [5.435, 4.437, 5.869], [9.903, 0.354, 8.74], [6.962, 4.016, 12.821], [5.652, 0.36, 5.544], [0.051, 3.935, 6.264], [8.212, 4.906, 12.198], [9.838, 3.474, 7.659], [5.04, 2.967, 10.026], [8.956, 8.503, 7.678], [1.705, 0.145, 10.238], [10.399, 9.813, 13.926], [6.148, 2.324, 9.074], [4.578, 7.365, 8.058], [5.369, 8.294, 5.79], [9.338, 4.465, 5.31], [5.393, 8.937, 12.008], [8.583, 6.984, 5.399], [2.973, 9.179, 6.531], [1.943, 2.162, 12.604], [1.333, 9.26, 6.488], [5.412, 1.902, 7.705], [0.692, 2.461, 10.207], [9.041, 8.372, 6.056], [3.861, 9.64, 11.84], [1.845, 1.586, 6.387], [10.272, 6.654, 11.67], [5.596, 4.886, 7.431], [4.489, 4.231, 10.868], [5.611, 9.93, 9.32], [3.397, 1.702, 5.977], [6.386, 9.893, 12.82], [3.217, 5.222, 8.17], [0.969, 8.95, 8.045], [6.674, 5.241, 5.17], [6.337, 7.744, 23.031], [1.202, 2.462, 19.409], [10.293, 6.006, 23.404], [1.232, 9.531, 19.612], [7.798, 9.534, 18.124], [9.144, 2.289, 19.842], [2.235, 9.502, 23.451], [5.04, 9.493, 23.4], [2.554, 4.246, 21.627], [10.334, 4.257, 21.441], [3.894, 0.636, 17.868], [6.433, 2.586, 19.662], [2.236, 5.996, 23.445], [7.81, 0.747, 21.64], [6.336, 0.745, 23.027], [7.482, 9.498, 23.457], [0.446, 4.384, 19.302], [-0.159, 0.748, 21.444], [6.946, 9.339, 16.303], [10.286, 2.509, 23.395], [2.56, 0.747, 21.636], [1.229, 6.012, 15.524], [5.091, 7.738, 21.442], [7.812, 7.751, 21.646], [2.577, 9.558, 18.11], [4.574, 3.222, 17.453], [6.767, 0.839, 17.973], [5.083, 4.243, 21.434], [2.23, 2.501, 23.446], [3.329, 5.026, 13.866], [5.299, 0.797, 19.332], [9.158, 9.544, 19.77], [2.637, 2.34, 17.901], [-0.158, 7.763, 21.451], [2.173, 2.688, 15.828], [7.806, 4.253, 21.634], [3.674, 5.996, 21.918], [7.477, 2.498, 23.446], [8.924, 6.001, 21.93], [1.086, 4.25, 23.024], [2.653, 4.667, 15.757], [5.089, 0.74, 21.439], [1.276, 8.107, 17.393], [5.039, 5.989, 23.396], [5.167, 7.821, 19.326], [6.364, 9.516, 19.556], [0.126, 7.808, 19.383], [8.227, 5.946, 17.924], [5.035, 2.496, 23.393], [2.018, 4.321, 17.828], [9.331, 7.902, 17.743], [1.092, 7.751, 23.034], [1.087, 0.75, 23.029], [6.812, 7.371, 18.293], [3.676, 9.497, 21.923], [7.482, 5.994, 23.455], [8.92, 2.502, 21.921], [4.405, 5.965, 19.677], [10.292, 9.509, 23.415], [3.67, 2.497, 21.916], [3.853, 2.522, 19.759], [3.776, 7.528, 14.839], [3.839, 9.423, 19.791], [7.934, 2.538, 18.241], [6.756, 4.507, 17.969], [6.332, 4.246, 23.022], [0.006, 0.756, 19.309], [8.928, 9.502, 21.935], [2.56, 7.749, 21.639], [5.131, 4.094, 19.262], [1.216, 6.197, 19.515], [9.135, 6.105, 19.733], [6.229, 7.148, 15.017], [5.169, 7.396, 12.478], [6.781, 0.682, 14.79], [1.369, 0.675, 17.611], [9.436, 4.117, 17.995], [0.007, 7.277, 16.109], [9.226, 0.794, 17.681], [0.022, 1.55, 15.778], [4.817, 6.224, 14.004], [10.018, 8.452, 14.779], [4.622, 5.234, 15.967], [5.832, 3.617, 15.909], [5.217, 8.533, 15.839], [4.679, 10.064, 15.018], [3.104, 1.116, 14.137], [6.518, 4.649, 14.297], [4.234, 8.309, 17.521], [7.278, 2.458, 12.781], [9.092, 6.05, 16.136], [7.487, 2.684, 16.164], [8.003, 0.582, 11.869], [2.891, 4.049, 11.015]]}, "run_times": ["melt and quench of 2 cells with the learned potential PET-MAD, 64 runs (166 atoms): 2,098 to 5,606 s each on 4 vCPUs (AMD EPYC, Intel Xeon).", "r²SCAN relaxation, 128 runs (166 atoms): 123 to 838 s each on 16 vCPUs (AMD EPYC, Intel Xeon).", "HSE06 single point, 4 runs (166 atoms): 647 to 908 s each on 16 vCPUs (AMD EPYC, Intel Xeon)."]}